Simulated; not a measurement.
{"formula": "Na6SbP", "space_group": "P-6m2", "property": "band gap", "method": {"name": "HSE06, without phonons or spin–orbit coupling, but for the values that name the coupling", "program": "dft", "known_error": "In our tests on 27 semiconductors to which it gave under 1 eV, HSE06 missed the measured gap by 0.2 eV on average."}, "notes": ["The change that spin–orbit coupling makes to the gap is from HSE06 made self-consistent with it.", "In our tests on 16 gaps under 4 eV, HSE06 with the coupling was 0.2 eV narrower than measured on average, and it can be 1 eV narrower in an ionic crystal."], "structure": {"cell": {"a": 5.124, "c": 9.095}, "sites": [["Na", "1a", 0, 0, 0], ["Na", "1b", 0, 0, 0.5], ["Na", "2h", "1/3", "2/3", 0.3402], ["Na", "2i", "2/3", "1/3", 0.1788], ["Sb", "1c", "1/3", "2/3", 0], ["P", "1f", "2/3", "1/3", 0.5]], "relaxed_in": "r²SCAN+rVV10", "starting_structure": "a calculated one from the Open Quantum Materials Database"}, "values": {"band_gap_eV": 0.86, "gap_type": "direct", "valence_top_at": "Γ", "conduction_bottom_at": "Γ", "least_direct_gap_eV": 0.86, "band_gap_with_spin_orbit_eV": 0.67, "least_direct_gap_with_spin_orbit_eV": 0.67}, "ground_state": {"method": "r²SCAN+rVV10", "program": "dft", "energy_above_hull_meV_per_atom": 19, "band_gap_eV": 0.78, "band_gap_with_spin_orbit_eV": 0.61, "magnetic_order": "none"}, "run_times": {"this_property": ["HSE06 single point with band energies (8 atoms, 81 k-points, bands at 2 k-points): 26 s on 16 vCPUs (Intel Xeon).", "HSE06 single point (8 atoms, 32 k-points): 11 s on 16 vCPUs (Intel Xeon).", "HSE06+SOC single point (8 atoms, 32 k-points): 58 s on 16 vCPUs (Intel Xeon).", "Together these used 25 vCPU-minutes."]}}